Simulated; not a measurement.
{"formula": "YSe2", "space_group": "P4/nmm", "property": "Bader charges", "method": {"name": "r²SCAN, with Bader's analysis of the density", "program": "our DFT code", "known_error": "In our tests on over 100 crystals, our DFT code's and VASP's mean charges of an element differed by 0.01 e in the median, and by about 0.3 e at most, in perchlorates, where our DFT code's match a calculation with all the electrons."}, "notes": ["Sites are numbered by element in the order of the structure's list, and are given only where an element's atoms differ by 0.05 e or more.", "A Bader charge is not an oxidation state: in a salt it's usually smaller, and in an alloy it also counts how the atoms share the space.", "Our own script averages the atoms' charges, and gives any maximum of the density on a bond between two like atoms of a non-metal or metalloid to those atoms.", "Electrons between the atoms, as in an electride, count as an atom's unless the density has a maximum there."], "structure": {"origin_choice": 2, "cell": {"a": 4.072, "c": 8.305}, "sites": [["Y", "2c", 0.25, 0.25, 0.2735], ["Se", "2a", 0.75, 0.25, 0], ["Se", "2c", 0.25, 0.25, 0.6305]], "relaxed_in": "r²SCAN", "starting_structure": "a calculated one from the Alexandria database"}, "values": {"mean_charges_e": {"Y": 1.95, "Se": -0.98}, "charges_of_unlike_sites_e": {"Se1": -0.66, "Se2": -1.3}, "mean_basin_volumes_Å3": {"Y": 14.8, "Se": 27.0}}, "ground_state": {"method": "r²SCAN", "program": "our DFT code", "energy_above_hull_meV_per_atom": 43, "magnetic_order": "none"}, "notes_on_the_results": {"notes": ["The remaining notes are on the crystal's structure and ground state.", "Another structure of this formula, one built by analogy with a form of PmSe₂, in space group P2_1/c, lies 20 meV per atom below the crystal."]}, "run_times": {"this_property": ["Our DFT code, r²SCAN single point with Bader charges (6 atoms, 648 k-points): 14 s on 4 vCPUs (Intel Xeon)."]}}